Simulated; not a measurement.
{"formula": "Sr3Y(BO3)3", "space_group": "R-3", "property": "dielectric response", "method": {"name": "r²SCAN perturbation theory, at 0 K", "program": "dft", "known_error": "In our tests against measurements, in r²SCAN, electronic permittivities of main-group and closed-shell compounds were typically 4% too high (65 crystals), and static ones under 20 were 4% off (85, mostly measured at room temperature)."}, "notes": ["The indices and the reflectance, at normal incidence, hold well below the gap and above the vibrations, and the polarisability is by Clausius and Mossotti's relation. A single permittivity is a mean over directions, and the single index and the reflectance follow from the mean electronic permittivity. The principal indices are listed lowest first, and the birefringence is their spread.", "Tensors have x along a and y in the plane of a and b, and a Born tensor is that of the atom at its site's listed position, with a row for each direction of the field. An element's sites are numbered in the structure's order.", "The listed frequencies are harmonic, at Γ and transverse, with each degenerate set given once. Stability away from Γ wasn't calculated.", "The remaining notes are on the crystal's structure and ground state.", "The gap in r²SCAN is typically 20 to 30% too narrow, by our tests."], "structure": {"cell": {"a": 12.372, "c": 9.382}, "sites": [["Sr", "18f", 0.0418, 0.4647, 0.3132], ["Y", "3a", 0, 0, 0], ["Y", "3b", 0, 0, 0.5], ["B", "18f", 0.0561, 0.2013, 0.2378], ["O", "18f", 0.0068, 0.7408, 0.8072], ["O", "18f", 0.0465, 0.8797, 0.1443], ["O", "18f", 0.0584, 0.1763, 0.3816]], "relaxed_in": "r²SCAN", "starting_structure": "a calculated one from the Materials Project"}, "values": {"static_permittivity": 11.2, "electronic_permittivity": 3.03, "ionic_permittivity": 8.21, "refractive_index": 1.74, "principal_refractive_indices": [1.731, 1.731, 1.759], "birefringence": 0.028, "reflectance_below_the_gap": 0.073, "electronic_polarisability_Å3_per_formula_unit": 20.0, "static_permittivity_tensor": [[11.2, 0, 0], [0, 11.2, 0], [0, 0, 11.3]], "electronic_permittivity_tensor": [[3.0, 0, 0], [0, 3.0, 0], [0, 0, 3.09]], "born_charges_e": [{"site": "Sr", "mean": 2.5, "tensor": [[2.54, 0.14, 0.01], [0.13, 2.53, 0.04], [0.07, -0.03, 2.44]]}, {"site": "Y1", "mean": 3.74, "tensor": [[3.55, -0.22, 0], [0.22, 3.55, 0], [0, 0, 4.12]]}, {"site": "Y2", "mean": 3.78, "tensor": [[3.81, -0.04, 0], [0.04, 3.81, 0], [0, 0, 3.73]]}, {"site": "B", "mean": 2.04, "tensor": [[2.24, -0.83, -0.03], [-0.96, 1.15, -0.34], [-0.17, -0.23, 2.74]]}, {"site": "O1", "mean": -1.87, "tensor": [[-2.18, 0.41, -0.31], [0.56, -1.73, 0.22], [-0.3, 0.15, -1.71]]}, {"site": "O2", "mean": -1.93, "tensor": [[-1.98, 0, -0.44], [-0.07, -1.69, -0.12], [-0.54, -0.09, -2.13]]}, {"site": "O3", "mean": -1.99, "tensor": [[-1.56, 0.17, -0.21], [0.16, -1.77, 0.49], [-0.2, 0.6, -2.64]]}], "infrared_active_frequencies_cm-1": [80, 92, 108, 109, 129, 139, 148, 153, 172, 190, 194, 196, 215, 226, 250, 253, 315, 323, 341, 343, 579, 582, 591, 608, 751, 756, 931, 934, 1195, 1221, 1299, 1317], "permittivity_that_each_adds": [0.03, 0.5, 0.26, 0.88, 0.03, 0.54, 0.06, 0.59, 1.08, 1.35, 0.52, 0.0, 0.2, 0.4, 0.18, 0.14, 0.23, 0.31, 0.3, 0.09, 0.0, 0.0, 0.0, 0.02, 0.09, 0.0, 0.0, 0.0, 0.21, 0.03, 0.15, 0.0], "other_optical_frequencies_cm-1": [69, 98, 108, 121, 123, 137, 154, 173, 183, 190, 214, 224, 243, 270, 312, 322, 360, 407, 580, 586, 603, 603, 767, 771, 937, 945, 1200, 1292, 1309, 1317], "highest_polar_longitudinal_frequency_cm-1": 1355}, "ground_state": {"method": "r²SCAN", "program": "dft", "energy_above_hull_meV_per_atom": 7, "magnetic_order": "none"}, "notes_on_the_results": {"notes": ["Of the 8.21 that the ions add to the mean permittivity, 1.35 comes from the vibration at 190 cm⁻¹ (kinetic energy 50% O and 38% Sr), 1.08 from that at 172 cm⁻¹ (65% O, 14% Y and 11% Sr) and 0.88 from that at 109 cm⁻¹ (40% Sr, 30% O and 25% Y). The lowest vibration that adds 0.1 or more is at 92 cm⁻¹ (72% Sr, 16% Y and 12% O), and adds 0.50. The polar vibrations' mean frequency, weighted by what each adds and taken over inverse squares, is 158 cm⁻¹.", "The lowest optical vibration's kinetic energy is 57% Sr and 41% O, and the highest one's 73% B and 27% O.", "The structure's symmetry forbids piezoelectricity."]}, "run_times": {"this_property": ["r²SCAN DFPT Γ-point phonons, permittivity and Born charges with their ground state (32 atoms, 3×3×3 k-mesh, 3×3×3 k-mesh for the density and further k-points of its own for the field's response): 45 s on 16 vCPUs (AMD EPYC)."]}}